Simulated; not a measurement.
{"title": "ClF₃ breaking its Cl–F bond, on bare β-Si₃N₄(0001)", "sort": "an etchant's dissociation", "process": "chemical etching, by neutral molecules or atoms in a vacuum, with no ions, light or solvent", "equation": "the surface + ClF₃(g) → ClF (on 1 Si) + 2 F (each on 1 Si)", "notation": "A star marks an atom that is bound to the rest of the solid, a dot a dangling bond, and (g) one molecule or atom in the gas.", "surface": "bare β-Si₃N₄(0001).", "molecules": ["ClF₃, chlorine trifluoride"], "series": [{"series": "A molecule breaks one of its bonds on a bare surface (the surface: bare β-Si₃N₄(0001))", "what_changes": "the etchant", "here": "ClF₃"}, {"series": "A molecule breaks one of its bonds on a bare surface (the etchant: ClF₃)", "what_changes": "the surface and its site", "here": "bare β-Si₃N₄(0001)"}], "method": {"slab": "The slab was cut from the bulk crystal, with five atomic planes. Its lowest layers are held at the bulk's places, and their cut bonds are capped with H. Its top was annealed with the learned potential PET-MAD-S 1.6, and r²SCAN+rVV10 then chose among several forms. For this record DFT relaxed all but the 60 held atoms of the slab's 123 (Si₄₅N₆₀H₁₈), in a periodic cell of 13.16 by 13.16 Å at 120° (1.50 nm²) that is 25 Å high. The cell's sides and the held atoms' places were set beforehand, with our DFT code, another plane-wave PAW code.", "dft": "Plane-wave PAW DFT in VASP 6.6.1, with a cutoff of 500 eV, the Γ point alone, Gaussian smearing of 0.01 eV and a dipole correction. Each gas is one molecule in a box, at the same cutoff. The PAW datasets are VASP's Cl_h, F_GW_new, H_GW, N_GW_new and Si, whose projectors are applied in real space on slabs. Structures were converged on r²SCAN+rVV10's own forces, to 0.03 eV/Å unless a doubt says otherwise, by our optimiser, in which a learned potential only chooses the next point. A few later relaxations took BFGS steps instead. Each energy is then a single point from a fresh start, with its total moment held at a whole number. Where a closed shell on a slab had orbitals that polarise easily, or a narrow gap, a start with opposed moments was tried too, and a triplet if that won, if the gap was narrow or, in r²SCAN+rVV10, if one atom had filled and empty levels close together. A molecule with a small gap was tried at other total moments. Other methods began from r²SCAN+rVV10's moments, and on a slab kept an open shell's total. The lowest state is given, and that search can miss a lower one. The values in HSE06-D3(BJ), rev-vdW-DF2 and RPBE are such single points on r²SCAN+rVV10's structures, and not those methods' own minima or saddles. RPBE has no dispersion term, so can put a state that dispersion binds, as it does a large adsorbed molecule, far too high. Short launches in RPBE start each run, seed its spins, and print the charges of r²SCAN+rVV10's orbitals, which they then hold still. Their energies and forces, of which VASP can warn, aren't used. HSE06's exact exchange is on VASP's coarser grid (PRECFOCK = Fast), which by an estimate puts about 1% of such cases off by 0.02 to 0.05 eV, or over 10% of a small value.", "search": "Paths were searched with the potential PET-MAD (PET-MAD-S 1.6, learned from r²SCAN without spin), with D3(BJ) added. From 16 choices of reacting atoms it relaxed 80 poses with the bonds half made, tried to climb from 4 of them to saddles, and drove the bonds from 10 other starts, and found 9 paths, repeats included. One of the lowest paths was then tried in DFT. A lower path, or another reaction altogether, may exist. Any barrier between the gas and the path's start wasn't searched for in DFT. Beside those counts, a second search from 21 new starts, with another learned potential, offered DFT no further path. The lowest product was sought from poses of the whole gas, and then by 203 relaxations in another learned potential, with the fragments set down at random sites or as in like cases' products. DFT relaxed 2 of the forms that those searches gave. The times that are listed leave out those searches' runs on the potentials.", "zero_point_terms": "They are harmonic, from the vibrations of 11 atoms at and around the reacting bonds, with all the others held. DFT's are from central differences of 0.03 Å, which soften the turning of an X–H, so that a free H₂'s or HF's reads up to about 200i cm⁻¹. "}, "known_errors": ["This sort of step hasn't been checked against measurements. Where 17 saddles from the same search were set against experiments, mostly for small molecules on silicon and metals, r²SCAN+rVV10's energy from the gas was off by 0.38 eV on average (70% of their mean size), and too low in 16. These checks, and any counts of repeated searches, are from calculations in our DFT code, another code. The quickest 26 of 28 steps that were searched afresh in both codes had the same sort of outcome, though in one a search found only a part of the path. Their r²SCAN+rVV10 barriers and other energies differed by a mean 0.018 eV (under 2%), and by at most 0.05 eV but for two reaction energies (0.13 and 0.28 eV), whose searches probably found different products. The other 2 weren't compared.", "In a random 44 steps with a whole barrier, a harder search from another seed moved that by a mean 0.04 eV (3%), and lowered no highest saddle by over 0.05 eV, but in two it found only a barrier 0.3 or 0.5 eV (5 or 48%) higher. Of eight with a partial or stray path, it lowered one by 1.05 eV (75% of those barriers' mean). Of 11 with no barrier, it gave a saddle in one. ", "Energies are electronic ones, extrapolated to no smearing, with no zero-point, thermal or entropy terms and no spin–orbit coupling. They hold for this slab and coverage, and the slab's size wasn't varied for this case."], "doubts": ["This is the cleaved face, whose threefold Si and twofold N atoms have states in the gap. The crystal's own narrow channels run straight through the slab, to its held back.", "Some of these results are doubtful; see the notes after them."], "reacting_bonds": {"mechanism_searched": "One Cl–F bond parts. The halves were drawn towards open atoms of the surface, but are free to end anywhere, or to part further.", "site_and_mechanism": "with F drawn to Si and Cl to N", "bonds_to_break": ["F125–Cl124"], "pairs_that_the_search_drew_together": ["Si85–F125", "N103–Cl124"]}, "outcome": "No barrier was found along this path. DFT followed it downhill to the reacted state. It starts 0.20 eV below the reactants apart, with the gas's nearest atom 3.4 Å from one of the surface's. DFT also met a lower product, in which more of the gas's bonds have parted, for a reaction energy of -11.64 eV in r²SCAN+rVV10. The lowest product found with just one bond parted gives -3.78 eV in r²SCAN+rVV10, but has a bent ClF₂, and a straight one parted further as DFT relaxed it.", "values": [{"quantity": "barrier from the path's start to its end", "definition": "No saddle was found, in r²SCAN+rVV10. The other methods didn't test that.", "eV": {"r²SCAN+rVV10": 0.0}}, {"quantity": "reaction energy", "definition": "The energy of the path's end less that of the reactants apart. It's negative where the step releases energy. The product is the minimum in which this path ends, and may not be the lowest.", "eV": {"r²SCAN+rVV10": -8.47, "HSE06-D3(BJ)": -7.9, "rev-vdW-DF2": -7.84, "RPBE": -7.06}, "agreement": "The slab's 3 methods with dispersion agree on the sign, and span 0.63 eV, or 7% of r²SCAN+rVV10's value. RPBE, without dispersion, has the same sign as r²SCAN+rVV10.", "zero_point_term_to_add_eV": {"r²SCAN+rVV10": 0.03}}], "notes": ["HSE06-D3(BJ)'s values, and any that build on them, are less sure for the path's end, where r²SCAN+rVV10's gap is under 0.3 eV, since exact exchange on so few k-points can open a false gap."], "states": {"about": "All of these are r²SCAN+rVV10's, unless a key names another method. An atom's number is its place in the cell, and a bonded neighbour is any atom within about 1.3 times the sum of the covalent radii, which at a saddle can be a mere contact. Energies count from the surface before the step, with any arriving gas far away. An atom's moment is that within its Voronoi cell. A slab's gap and edges are those of the whole thin slab at its k-points, surface states and underside included, so they aren't the material's own. Where a molecule has no bound empty level, its LUMO is a state of its box. The dipole is the whole cell's, and is positive where its positive end is on top. Bader's charges are from VASP's smooth valence density, in basins that critic2 found, and in tests lay up to 0.23 e from those of our DFT code (about 6% of Si's, and 10% of H's). ", "in_order": [{"state": "the surface before the step", "is": "a minimum", "bonded_neighbours_Å": {"Si85": "N99 1.60, N79 1.70, N94 1.74", "N103": "Si93 1.60, Si67 1.68"}, "bader_charges_e": {"Si85": 2.91, "N103": -2.15}, "gap_eV": {"r²SCAN+rVV10": 2.87, "HSE06-D3(BJ)": 3.77}, "band_edges_from_the_vacuum_eV": {"r²SCAN+rVV10": {"highest_filled": -6.21, "lowest_empty": -3.34}, "HSE06-D3(BJ)": {"highest_filled": -6.76, "lowest_empty": -2.99}}, "dipole_e_Å": -1.16}, {"state": "the arriving gas", "is": "a molecule of ClF₃", "lengths_Å": {"F125–Cl124": 1.72}, "bonded_neighbours_Å": {"Cl124": "F126 1.61, F125 1.72, F127 1.72", "F125": "Cl124 1.72"}, "bader_charges_e": {"Cl124": 1.3, "F125": -0.47}, "homo_lumo_gap_eV": {"r²SCAN+rVV10": 3.45, "HSE06-D3(BJ)": 5.15}}, {"state": "the path's start", "is": "no minimum, but the point from which DFT's free relaxation began, as the potential's search placed it", "energy_eV": -0.2, "lengths_Å": {"F125–Cl124": 1.73, "Si85–F125": 3.43, "N103–Cl124": 4.01}}, {"state": "the path's end", "is": "a minimum", "energy_eV": -8.47, "lengths_Å": {"F125–Cl124": 2.93, "Si85–F125": 1.58, "N103–Cl124": 2.22}, "bonded_neighbours_Å": {"Si85": "F125 1.58, N99 1.66, N79 1.75, N94 1.78", "N103": "Si93 1.64, Si67 1.69", "Cl124": "F126 1.75, Si93 2.12", "F125": "Si85 1.58"}, "bader_charges_e": {"Si85": 3.13, "N103": -1.89, "Cl124": 0.1, "F125": -0.84, "sum over the atoms from the gas": -2.02}, "moments_muB": {"cell": 0.0, "N102": -0.72, "N99": 0.42, "N79": 0.11}, "gap_eV": {"r²SCAN+rVV10": 0.27, "HSE06-D3(BJ)": 0.67}, "dipole_e_Å": -1.64, "other_bonds_since_the_reactants": "Si90–F127 and Si93–Cl124 formed, and Cl124–F127 parted"}]}, "structures": {"about": "Positions in Å of the reacting groups and the atoms that hold them, with the vacuum along +z. The minima and saddles are r²SCAN+rVV10's. The slab is periodic in its plane, so two bonded atoms may be printed a cell apart.", "the path's start": "Si67 2.67 -0.19 11.64; N79 2.02 1.44 11.55; Si85 1.32 2.35 12.81; Si90 3.87 -3.84 12.79; Si93 1.38 -2.33 12.79; N94 2.19 3.79 13.26; N99 -0.26 2.38 13.04; N103 2.19 -0.98 13.05; Cl124 2.26 -0.21 16.98; F125 1.61 1.02 15.96; F126 0.87 -0.18 17.79; F127 2.79 -1.42 18.08", "the path's end": "Si67 2.69 -0.19 11.61; N79 1.97 1.41 11.60; Si85 1.44 2.21 13.07; Si90 3.92 -3.62 13.07; Si93 1.29 -2.44 12.89; N94 2.18 3.82 13.23; N99 -0.21 2.32 12.99; N103 2.29 -1.14 12.95; Cl124 0.76 -1.23 14.55; F125 1.99 1.42 14.32; F126 -0.47 -1.66 15.72; F127 4.36 -2.83 14.35"}, "notes_on_the_results": {"doubts": ["By the path's end, Cl124–F127 parted too. The search didn't ask for that, and the energies include it."]}, "run_times": ["search for the step's paths with the learned potential PET-MAD and D3(BJ) (127 atoms): 1,601 s on 16 vCPUs (AMD EPYC).", "starts for a second search with the learned potential PET-MAD and D3(BJ) (127 atoms): 491 s on 8 vCPUs (AMD EPYC).", "searches for saddles and their ends with a learned potential, and not DFT (127 atoms): 130 s on one shared H100.", "r²SCAN+rVV10 relaxation in VASP, with the learned potential PET-MAD choosing the steps, 3 runs (123 to 127 atoms): 281 to 2,969 s each on 32 vCPUs (AMD EPYC, Intel Xeon).", "r²SCAN+rVV10 single point in VASP, after a rough start in RPBE, 8 runs (123 to 127 atoms): 266 to 5,624 s each on 32 vCPUs (AMD EPYC, Intel Xeon).", "r²SCAN+rVV10 relaxation of a molecule in VASP, with the learned potential PET-MAD choosing the steps (4 atoms): 225 s on 8 vCPUs (Intel Xeon).", "r²SCAN+rVV10 single point of a molecule in VASP, after a rough start in RPBE (4 atoms): 160 s on 8 vCPUs (AMD EPYC).", "r²SCAN+rVV10 search for saddles and their ends in VASP, with the learned potential PET-MAD choosing the steps, 2 runs (127 atoms): 8,885 to 24,917 s each on 32 vCPUs (AMD EPYC).", "r²SCAN+rVV10 relaxation in VASP, by BFGS steps (127 atoms): 2,451 s on 32 vCPUs (AMD EPYC).", "rev-vdW-DF2 single point of a molecule in VASP, after a rough start in RPBE (4 atoms): 90 s on 8 vCPUs (AMD EPYC).", "RPBE single point of a molecule in VASP, after a rough start in RPBE (4 atoms): 54 s on 8 vCPUs (AMD EPYC).", "HSE06-D3(BJ) single point of a molecule in VASP, after a rough start in RPBE (4 atoms): 32 s on 8 vCPUs (AMD EPYC).", "rev-vdW-DF2 single point in VASP, after a rough start in RPBE, 2 runs (123 to 127 atoms): 253 to 573 s each on 16 vCPUs (AMD EPYC, Intel Xeon).", "RPBE single point in VASP, after a rough start in RPBE, 2 runs (123 to 127 atoms): 120 to 313 s each on 16 vCPUs (AMD EPYC).", "HSE06-D3(BJ) single point in VASP, after a rough start in RPBE, 2 runs (123 to 127 atoms): 497 to 4,685 s each on 32 vCPUs (AMD EPYC, Intel Xeon).", "r²SCAN+rVV10 force constants by finite differences in VASP, 2 runs (123 to 127 atoms): 3,488 to 13,273 s each on 32 vCPUs (AMD EPYC).", "r²SCAN+rVV10 force constants by finite differences in VASP (4 atoms): 661 s on 8 vCPUs (AMD EPYC)."]}